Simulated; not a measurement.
{"formula": "BaHfS3", "space_group": "Pnma", "property": "electric field gradients and quadrupole couplings", "method": {"name": "r²SCAN", "program": "dft", "known_error": "In our tests on 74 crystals, 83 quadrupole couplings of various elements lay typically 10% from the measured ones, and within 25% four times in five, though small ones can be far off."}, "notes": ["The gradients are for atoms at rest. Vzz is the tensor's principal value of largest size. A coupling is the size of eQVzz/h, for the isotope's tabulated quadrupole moment Q (Stone, IAEA, INDC(NDS)-0833, 2021). A site's number counts its element's sites in the structure's order.", "Spin–orbit coupling is left out, which can move the gradients at and beside Hf. In our tests it moved some heavy elements' by next to nothing, and Bi's in Bi₂Se₃ by over half.", "The remaining notes are on the crystal's structure and ground state.", "A crystal with this formula and space group has been made, but this one began from another, predicted structure, and needn't have the same arrangement of atoms.", "The gap in r²SCAN is typically 20 to 30% too narrow, by our tests."], "caution": "Some of these results are doubtful; see the notes after them.", "structure": {"cell": {"a": 8.785, "b": 3.864, "c": 14.423}, "sites": [["Ba", "4c", 0.0638, 0.25, 0.1751], ["Hf", "4c", 0.3364, 0.25, 0.9418], ["S", "4c", 0.2185, 0.25, 0.7897], ["S", "4c", 0.3269, 0.25, 0.5049], ["S", "4c", 0.4793, 0.25, 0.1022]], "relaxed_in": "r²SCAN", "starting_structure": "a calculated one from the Materials Project"}, "values": {"sites": {"Ba": {"Vzz_1e21_V_per_m2": 7.23, "asymmetry": 0.56, "isotope": "137Ba", "quadrupole_coupling_size_MHz": 41.3, "highest_NQR_line_MHz": 21.7}, "Hf": {"Vzz_1e21_V_per_m2": -11.9, "asymmetry": 0.76, "isotope": "177Hf", "quadrupole_coupling_size_MHz": 966, "highest_NQR_line_MHz": 194}, "S1": {"Vzz_1e21_V_per_m2": 2.59, "asymmetry": 0.02, "Vzz_axis": "at 85° to its shortest bond (to Hf)", "isotope": "33S", "quadrupole_coupling_size_MHz": 4.35, "highest_NQR_line_MHz": 2.18}, "S2": {"Vzz_1e21_V_per_m2": 3.1, "asymmetry": 0.87, "Vzz_axis": "along b", "isotope": "33S", "quadrupole_coupling_size_MHz": 5.2, "highest_NQR_line_MHz": 2.91}, "S3": {"Vzz_1e21_V_per_m2": 1.43, "asymmetry": 0.45, "Vzz_axis": "along b", "isotope": "33S", "quadrupole_coupling_size_MHz": 2.4, "highest_NQR_line_MHz": 1.24}}}, "ground_state": {"method": "r²SCAN", "program": "dft", "energy_above_hull_meV_per_atom": 0, "magnetic_order": "none"}, "notes_on_the_results": {"notes": ["By Löwdin's projections, S1's p orbital along the axis of Vzz holds 1.55 electrons, and the two across it 1.59 each on average; S2's p orbital along the axis of Vzz holds 1.54 electrons, and the two across it 1.60 each on average; S3's p orbital along the axis of Vzz holds 1.56 electrons, and the two across it 1.58 each on average. These counts move charge from anions to cations, so they compare only between sites with like neighbours, and to about 0.03 electron. In our tests an imbalance of under 0.2 electron followed the gradient poorly.", "Where the asymmetry is near 1, Vzz's sign and axis say little."]}, "run_times": {"this_property": ["r²SCAN single point with electric field gradients (20 atoms, 84 k-points): 31 s on 4 vCPUs (AMD EPYC).", "r²SCAN single point (20 atoms, 84 k-points): 39 s on 4 vCPUs (AMD EPYC).", "Together these used 4.7 vCPU-minutes."]}}